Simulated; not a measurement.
{"formula": "CuTcBr6", "space_group": "C2/m", "property": "altermagnetism and spin splitting", "method": {"name": "r²SCAN+U+rVV10 (U = 3 eV on Cu)", "program": "dft", "known_error": "Its classing of a given order agreed with a second analysis for all 137 antiferromagnets in our tests, so it is as sure as the calculated order and structure."}, "notes": ["These values belong to the calculated collinear order, which may well not be the real one, and another order would have others.", "In the calculated order, spins are opposed in half of the Cu–Tc pairs at 3.58 Å. The real crystal's pattern can be another.", "The remaining notes are on the crystal's structure and ground state.", "r²SCAN+U+rVV10 can choose the wrong magnetic order, or give one to a crystal that really has none."], "caution": "The crystal's structure or ground state is in some doubt; see the notes after the results.", "structure": {"cell": {"a": 6.566, "b": 10.886, "c": 6.58, "beta": 113.95}, "sites": [["Cu", "2a", 0, 0, 0], ["Tc", "2d", 0, 0.5, 0.5], ["Br", "4i", 0.2768, 0, 0.7248], ["Br", "8j", 0.2392, 0.1587, 0.2424]], "relaxed_in": "r²SCAN+U+rVV10 (U = 3 eV on Cu)", "starting_structure": "a calculated one from the Alexandria database"}, "values": {"is_altermagnet": false, "largest_spin_moment_within_a_sphere_μB": 2.08}, "ground_state": {"method": "r²SCAN+U+rVV10", "program": "dft", "energy_above_hull_meV_per_atom": 35, "magnetic_order": "antiferromagnetic"}, "notes_on_the_results": {"notes": ["It isn't an altermagnet, since a translation takes one spin's atoms to the other's, which makes the two spins' bands the same at every k-point. None of the orders that were searched is one.", "The remaining notes are on the crystal's structure and ground state.", "The crystal has moments on Tc, which has no U, and in our tests on such compounds so narrow a gap in r²SCAN+U+rVV10 was typically a seventh of HSE06's."]}}